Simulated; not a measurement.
{"formula": "Pd5AuGe", "space_group": "P4/mmm", "property": "Mössbauer parameters", "of": {"nucleus": "197Au"}, "method": {"name": "r²SCAN", "program": "dft", "known_error": "Those of linear gold(I) were 11 to 38% too small, and those of square-planar gold(III) up to 1.9 mm/s off, most of all where the measured one is near zero."}, "notes": ["Spin–orbit coupling is left out, which can move the gradients at and beside Au. In our tests it moved some heavy elements' by next to nothing, and Bi's in Bi₂Se₃ by over half."], "structure": {"cell": {"a": 3.985, "c": 6.999}, "sites": [["Pd", "1a", 0, 0, 0], ["Pd", "4i", 0, 0.5, 0.2897], ["Au", "1c", 0.5, 0.5, 0], ["Ge", "1b", 0, 0, 0.5]], "relaxed_in": "r²SCAN", "starting_structure": "a calculated one from the Alexandria database"}, "values": {"sites": {"Au": {"isomer_shift_mm_per_s": null, "quadrupole_splitting_mm_per_s": 0.28, "Vzz_1e21_V_per_m2": 2.61, "asymmetry": 0, "Vzz_axis": "along c"}}}, "ground_state": {"method": "r²SCAN", "program": "dft", "energy_above_hull_meV_per_atom": 9, "magnetic_order": "none"}, "notes_on_the_results": {"notes": ["The parameters are for atoms at rest. Velocities are for the γ ray of 77.3 keV. The splitting has the sign of eQVzz, for the ground level's tabulated quadrupole moment Q of +547 mb (Stone, IAEA, INDC(NDS)-0833, 2021).", "At Au the isomer shift comes out as +1.10 mm/s.", "By Löwdin's projections in the DFT code, Au's d orbitals hold 9.70 electrons, and dxy + dx²−y² − (dxz + dyz)/2 − dz² is +0.01, with z along the axis of Vzz. These counts move charge from anions to cations, so they compare only between sites with like neighbours, and to about 0.03 electron. A positive imbalance makes Vzz more positive, but uneven p orbitals, which aren't counted, often outweigh it.", "The isomer shift is against a source in Pt, from the density at the nucleus by a straight line that is fitted to the measured shifts of 12 sites. It misses those by nearly a fifth of their range, so the shift isn't given as a value."]}, "run_times": {"this_property": ["r²SCAN single point with electric field gradients (7 atoms, 3,584 k-points): 48 s on 4 vCPUs (Intel Xeon).", "r²SCAN single point with electric field gradients on a coarser k-mesh as a check (7 atoms, 1,690 k-points): 42 s on 4 vCPUs (Intel Xeon).", "r²SCAN single point (7 atoms, 810 k-points): 20 s on 4 vCPUs (AMD EPYC).", "Together these used 7.3 vCPU-minutes."]}}